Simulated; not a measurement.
{"formula": "YScCu2", "space_group": "P4/mmm", "property": "optical response and colour of a metal", "method": {"name": "r²SCAN", "program": "dft", "known_error": "In our tests on 21 metals, its reflectance near 633 nm missed the measured one by 4 percentage points in the median, but by 19 to 28 in copper, TiN and AuAl₂, and in an earlier test by 38 in VN."}, "notes": ["The spectrum is that of independent particles, without local fields or spin–orbit coupling. The free electrons' damping isn't calculated, but taken as 0.1 eV. The transitions between bands are smeared by 0.1 eV, and their lifetimes, which would smooth peaks and dips, are left out.", "A reflectance is a flat surface's at normal incidence, and the colour is that of its mirror reflection in daylight. They and ε are means over polarisations. The film is free-standing and has that mean ε, and the sunlight is AM1.5G. The sphere is far smaller than the wavelength, and a value for a range is a mean over photon energy. The dip is the lowest clear local minimum from 390 to 750 nm, and its place is only rough.", "r²SCAN puts the filled d bands of Cu too high, so any transitions from them begin too low, in a true metal by some tenths of an eV.", "The lowest plasmon is taken as the first energy at which ε₁ rises through zero with an ε₂ under 2, or under 5 if that zero is sharp. The strongest peak of energy loss can lie far higher. Over 8 eV ε₁ often grazes zero, so the plasmon can be many eV wide, and another zero could have counted. Its energy hasn't been tested against measurement."], "caution": "The crystal's structure or ground state is in some doubt; see the notes after the results.", "structure": {"cell": {"a": 3.344, "c": 6.717}, "sites": [["Y", "1a", 0, 0, 0], ["Sc", "1b", 0, 0, 0.5], ["Cu", "2h", 0.5, 0.5, 0.2832]], "relaxed_in": "r²SCAN", "starting_structure": "a calculated one from the Alexandria database"}, "values": {"unscreened_plasma_energy_of_free_electrons_eV": 4.84, "least_unscreened_plasma_energy_over_polarisations_eV": 4.04, "polarisation_of_plasmon_and_onset": "across c", "lowest_plasmon_eV": 12.45, "interband_onset_eV": null, "reflectance_percent": {"450 nm": 33, "550 nm": 43, "633 nm": 42, "650 nm": 45}, "permittivity_at_633_nm": {"ε1": -1.4, "ε2": 7.7}, "dip_in_reflectance": {"wavelength_nm": 420, "reflectance_percent": 30}, "interband_ε2": {"0.5 eV": 82, "0.75 eV": 59, "1 eV": 24, "1.25 eV": 11, "1.5 eV": 6.5, "2 eV": 7.8, "3 eV": 6.7, "5 eV": 7.8}, "plasmonic_quality_−ε1/ε2_at_633_nm": 0.19, "colour_CIELAB": {"L*": 71, "a*": -4, "b*": 10, "C*": 11}, "sunlight_absorbed_by_an_opaque_piece_percent": 39, "daylight_through_a_10_nm_film_percent": 45, "width_of_hyperbolic_range_eV": 0.0, "absorption_of_a_small_sphere_in_water_um2_per_um3": {"400 to 700 nm": 28, "700 to 1350 nm": 8.1}, "mean_interband_ε2_from_800_to_2500_nm": 33}, "ground_state": {"method": "r²SCAN", "program": "dft", "energy_above_hull_meV_per_atom": 18, "magnetic_order": "none"}, "notes_on_the_results": {"notes": ["The free electrons' plasma energy is 4.84 eV (5.2 across c and 4.0 along c). The plasmon is given for light polarised across c, where the crystal conducts best. That polarisation's ε₁ first rises through zero at 2.64 eV, but with an ε₂ of 6.7 that is too damped to count as a plasmon. The lowest zero that is sharp, or has little loss, is the plasmon at 12.45 eV.", "Up to 8 eV, the mean ε₂ of the transitions between bands has local peaks of 9.0 at 2.2 eV and 10 at 4.0 eV. For light polarised across c, the ε₂ of the transitions between bands is already over 1 at 0.3 eV, the lowest energy that is looked at, so no onset is given. A clear window, in which it stays under 1 just above the plasmon, is looked for only where the plasmon lies under 5 eV.", "Between 0.5 and 5 eV, a small sphere of it in water absorbs with its most prominent peak at 2.64 eV, where its cross-section for each volume is 33 μm² per μm³ and ε is −0.01 + 6.7i. By 5 eV that cross-section has risen further, to 59. The sphere's plasmon needs ε₁ near −3.5 and a small ε₂.", "From 5.06 eV to 5.47 eV, ε₁ is negative for one polarisation and positive for another. But to count as hyperbolic it has to be larger in size than ε₂ in both, and no such range is 0.05 eV wide. Within that stretch it comes nearest at 5.32 eV, where ε is −1.2 + 9.1i across c and 0.38 + 7.1i along c.", "The remaining notes are on the crystal's structure and ground state.", "Learned potentials relaxed some other structures of this formula and put them higher, and DFT didn't calculate them, so one may still be lower."]}, "run_times": {"this_property": ["r²SCAN single point with independent-particle optics (4 atoms, 810 k-points, 405-point k-mesh for the optics, 65 bands, k·p interpolation between the k-points): 34 s on 4 vCPUs (AMD EPYC)."]}}